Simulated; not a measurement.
{"formula": "Na2TbTmSe4", "space_group": "P2/m", "property": "electric field gradients and quadrupole couplings", "method": {"name": "r²SCAN+rVV10", "program": "our DFT code", "known_error": "In our tests on 74 crystals, 83 quadrupole couplings of various elements lay typically 10% from the measured ones, and within 25% four times in five, though small ones can be far off."}, "notes": ["The gradients are for atoms at rest. Vzz is the tensor's principal value of largest size. A coupling is the size of eQVzz/h, for the isotope's tabulated quadrupole moment Q (Stone, IAEA, INDC(NDS)-0833, 2021). A site's number counts its element's sites in the structure's order.", "Any hyperfine field from the 4f moments of Tb and Tm is left out.", "The remaining notes are on the crystal's structure and ground state.", "Tb and Tm are calculated as trivalent, with their 4f electrons held in the core, so those moments and levels are left out. Their PAW files are pslibrary's, regenerated with an added f projector that was set by agreement with VASP.", "Tm's empty 4f level may really lie below the conduction band, and narrow the gap.", "The gap in r²SCAN+rVV10 is usually too narrow, unless a real 4f level lies inside it."], "structure": {"cell": {"a": 7.079, "b": 4.085, "c": 7.256, "beta": 108.96}, "sites": [["Na", "1a", 0, 0, 0], ["Na", "1e", 0.5, 0.5, 0], ["Tb", "1f", 0, 0.5, 0.5], ["Tm", "1g", 0.5, 0, 0.5], ["Se", "2m", 0.2482, 0, 0.7328], ["Se", "2n", 0.2603, 0.5, 0.2693]], "relaxed_in": "r²SCAN+rVV10", "starting_structure": "a calculated one from the Alexandria database"}, "values": {"sites": {"Na1": {"Vzz_1e21_V_per_m2": -0.098, "asymmetry": 0.13, "Vzz_axis": "at 49° to its shortest bond (to Se)", "isotope": "23Na", "quadrupole_coupling_size_MHz": 0.245, "highest_NQR_line_MHz": 0.123}, "Na2": {"Vzz_1e21_V_per_m2": -0.12, "asymmetry": 0.14, "Vzz_axis": "at 48° to its shortest bond (to Se)", "isotope": "23Na", "quadrupole_coupling_size_MHz": 0.302, "highest_NQR_line_MHz": 0.151}, "Tb": {"Vzz_1e21_V_per_m2": null}, "Tm": {"Vzz_1e21_V_per_m2": null}, "Se1": {"Vzz_1e21_V_per_m2": 1.1, "asymmetry": 0.56}, "Se2": {"Vzz_1e21_V_per_m2": -1.11, "asymmetry": 0.51}}}, "ground_state": {"method": "r²SCAN+rVV10", "program": "our DFT code", "energy_above_hull_meV_per_atom": 1, "magnetic_order_without_4f_moments": "none"}, "notes_on_the_results": {"notes": ["In 10²¹ V/m², Vzz comes out as +1.67 (asymmetry 0.39) at Tb and +1.17 (asymmetry 0.25) at Tm. That isn't given as a value, since the 4f electrons are frozen as a round shell, which leaves out their own gradient."]}, "run_times": {"this_property": ["Our DFT code, r²SCAN+rVV10 single point with electric field gradients (8 atoms, 200 k-points): 41 s on 4 vCPUs (Intel Xeon)."]}}